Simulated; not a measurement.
{"series": "Guests making the same hops into vacancies of amorphous TaN, in which only the guest changes", "guest": "Li", "host": "amorphous TaN", "what": "One Li atom on a site of Ta, hopping into a vacancy of that site's element beside it. A real glass needn't diffuse by vacancies, which can close up, above all when it's warm.", "method": "Plane-wave PAW DFT in our DFT code, in neutral cells at the host's own lattice, with a Gaussian smearing of 0.1 eV and no vibrational terms. r²SCAN relaxed the atoms to about 0.025 eV/Å, and ran climbing-image elastic bands to 0.06, at the one k-point (¼, ¼, ¼) and without the program's default test that a top has only one unstable direction. Its energies are single points with a search for lower electronic states, on a shifted 2×2×2 mesh, with a smooth cutoff centred on 510 eV, and are extrapolated to no smearing. PBEsol and RPBE have the same structures, scaled to the host's volume in that functional, with no relaxation or search of their own, so a very low barrier can come out negative. They start from r²SCAN's state, or for a foreign guest from V to Ni afresh, with a moment on it.", "search": "The learned potential PET-MAD-S 1.6 tried 24 random vacancies, each with up to three of its nearest like atoms. 23 stayed open at both ends of a hop with a barrier, and each took its easiest such hop. r²SCAN ran 12 of them for the host's own atom, and these are among those that it confirmed. So they aren't a fair sample of all its sites, and probably favour that atom over a guest. A guest starts from that atom's band. The potential also relaxed three bowed paths for it, and r²SCAN ran the lowest that went another way, if that was about as low. Other neighbours' hops, and the vacancy's way back round the guest, weren't tried.", "definitions": "The substitution energy is that of exchanging a host atom for the guest, with both elements as reservoirs. It and the binding count from any lower state to which the host relaxed once its atom was put back (host_settled_by_eV). A vacancy's formation energy is against its own element too. The binding is positive where the guest makes the vacancy cheaper to form. The barrier is the path's top over its start. The activation over the host's own atom is the guest's barrier, less that atom's on the same hop and less the binding. An element's reference is its crystal, relaxed in each functional: body-centred cubic Li; body-centred cubic Ta. A rate is (kT/h) exp(−barrier/kT), with that prefactor assumed, for a guest that is already at the start. It ignores the hop back, and so is no rate of diffusion. Neighbours lie within 0.45 Å of the sum of the two covalent radii. Charges and volumes are Bader's, and are null where the program warned of unstable basins at or beside the guest, and for Be, whose charges proved erratic. Moments are Hirshfeld's, and in a host that is otherwise no magnet a small one on the cell alone may be an artefact. atoms_near lists those within 3.6 Å of the guest, by their x, y and z from it in Å. band is at the one k-point, and gives each image's distance of the guest from its start in Å, and its energy in eV. Of the other bands, an unfinished one was usually stopped as too high, so its top is no saddle, and one to no well ends under 0.05 eV below its top. band's_warnings are the program's own codes. estimated_change_at_a_relaxed_volume_eV comes from the pressures and the bulk modulus, and isn't included in any value.", "lab_check": "This sort of host hasn't been checked. In metallic glasses, changes between guests in the main method's mean activation over the host's own atom missed those in measured activation energies of diffusion by 105% of their size.", "known_errors": "Sites differ, and one guest's barriers in one host scatter by a median 60% of their mean. A missed path leaves a barrier too high. Twice as many bowed paths from another seed moved 48 barriers by a mean of 0.000 eV (0.0% of their mean size). Going from the one k-point to the mesh moved 1309 barriers of voids and vacancies by a mean of 0.05 eV (5% of their mean size), and a 3×3×3 mesh then moved 16 voids' barriers by a mean of 0.02 eV (1% of their mean size). VASP's r²SCAN, on the same structures, differed from 23 barriers by a mean of 0.005 eV (0.5% of their mean size). The test of a top's order left 13 voids' barriers unchanged, 12 of them in metallic glasses. Three more, in trial cells of nitrides, gave no comparison, as the repeat found a lower start. No larger cell was tried.", "the_host": {"cells": "3 periodic cells with no surface, chosen from four or five for a low energy and no strong Bragg peak, though so small a cell can be partly ordered or demixed. Learned potentials quenched them from the melt (NEP89, under 1 GPa, at about 600 K/ps; PET-MAD-S 1.6 at about 300 K/ps), with springs to keep hot anions from pairing. The learned PET-MAD-S 1.6 annealed each briefly and kept whichever of 430 or more local disturbances, swaps of unlike atoms among them, lowered it, and r²SCAN relaxed it to about zero stress. Such a glass can still settle further, and a deposited film can be more porous, less pure or crystalline.", "atoms_in_a_cell": {"N": 56, "Ta": 56}, "in_r²SCAN_without_spin": {"density_g_cm3": 13.41, "one_cell's_rough_bulk_modulus_GPa": 250, "states_at_the_Fermi_level_per_eV_and_atom": 0.26, "mean_Bader_charges_e": {"N": -1.7, "Ta": 1.7}}}, "over_the_hops": {"on_Ta_sites": {"substitution_energy_eV": {"count": 4, "mean": {"r²SCAN": 0.12, "PBEsol": 0.51, "RPBE": -0.03}, "r²SCAN's_range": [0.04, 0.23], "r²SCAN's_standard_error": 0.04, "methods'_agreement_beyond_0.05_eV": {"on_each_member's_sign": {"agree": 2, "disagree": 2}, "on_each_pair's_order": {"agree": 2, "disagree": 2, "too_close_to_tell": 2}}}, "binding_to_the_vacancy_eV": {"count": 2, "mean": {"r²SCAN": 0.09, "PBEsol": 0.07, "RPBE": 0.11}, "r²SCAN's_range": [-0.53, 0.71], "r²SCAN's_standard_error": 0.62, "methods'_agreement_beyond_0.05_eV": {"on_each_member's_sign": {"agree": 2, "disagree": 0}, "on_each_pair's_order": {"agree": 1, "disagree": 0}}}, "barrier_eV": {"count": 3, "mean": {"r²SCAN": 0.16, "PBEsol": 0.16, "RPBE": 0.17}, "r²SCAN's_range": [0.07, 0.28], "r²SCAN's_standard_error": 0.06, "methods'_agreement_beyond_0.05_eV": {"on_each_member's_sign": {"agree": 3, "disagree": 0}, "on_each_pair's_order": {"agree": 2, "disagree": 0, "too_close_to_tell": 1}}}, "activation_over_the_host's_own_atom_eV": {"count": 2, "mean": {"r²SCAN": -1.91, "PBEsol": -1.92, "RPBE": -1.83}, "r²SCAN's_range": [-2.8, -1.02], "r²SCAN's_standard_error": 0.89, "methods'_agreement_beyond_0.05_eV": {"on_each_member's_sign": {"agree": 2, "disagree": 0}, "on_each_pair's_order": {"agree": 1, "disagree": 0}}}}}, "hops": [{"hop": 1, "cell": 1, "between_sites_of": "Ta", "no_binding": "Beside the vacancy the guest led to an arrangement that is lower for the host's own atom too, and that gain would count as binding.", "doubts": ["Some of these results are doubtful; see the notes after them."], "barrier_eV": {"r²SCAN": 0.28, "PBEsol": 0.27, "RPBE": 0.26}, "end_over_start_eV": {"r²SCAN": 0.28, "PBEsol": 0.26, "RPBE": 0.23}, "substitution_energy_eV": {"r²SCAN": 0.23, "PBEsol": 0.49, "RPBE": 0.05}, "barrier_of_the_host's_own_atom_eV": {"r²SCAN": 1.26, "PBEsol": 1.33, "RPBE": 1.25}, "vacancy's_formation_energy_with_no_guest_eV": {"r²SCAN": 1.42, "PBEsol": 1.67, "RPBE": 1.04}, "log10_of_the_hop's_rate_per_s": {"100 °C": {"r²SCAN": 9.0, "PBEsol": 9.3, "RPBE": 9.4, "spread": 0.4}, "400 °C": {"r²SCAN": 11.0, "PBEsol": 11.2, "RPBE": 11.2, "spread": 0.2}}, "in_r²SCAN": {"with_no_vacancy": {"distance_from_the_site_Å": 0.1, "neighbours": {"N": {"count": 5, "shortest_Å": 2.01, "mean_Å": 2.18}, "Ta": {"count": 8, "shortest_Å": 2.83, "mean_Å": 3.02}}, "charge_e": 0.88, "volume_Å³": 2.9, "moment_μB": 0.0}, "at_the_start": {"neighbours": {"N": {"count": 5, "shortest_Å": 2.04, "mean_Å": 2.24}, "Ta": {"count": 6, "shortest_Å": 2.92, "mean_Å": 3.06}}, "charge_e": 0.9, "volume_Å³": 3.3, "moment_μB": 0.0, "atoms_near": "N -0.82 1.55 1.03; N -1.52 -0.91 -1.24; N 1.98 1.07 0.34; N 1.43 -1.70 -0.65; N -1.08 -1.45 1.60; Ta -0.13 -2.27 -1.83; Ta -2.18 0.33 1.94; Ta 0.73 2.85 0.33; Ta 0.40 -2.84 1.02; N 0.39 -0.73 -3.01; Ta 3.05 -0.88 0.39; N 1.93 -1.66 2.09; Ta -2.60 -2.02 0.02; Ta 2.27 -0.72 -2.48; Ta 0.43 -0.80 3.32"}, "at_the_top": {"neighbours": {"N": {"count": 2, "shortest_Å": 2.01, "mean_Å": 2.04}, "Ta": {"count": 4, "shortest_Å": 2.93, "mean_Å": 3.02}}, "charge_e": 0.9, "volume_Å³": 3.9, "moment_μB": 0.0, "atoms_near": "N 0.58 -1.32 -1.41; N -1.39 -1.49 0.25; N 2.21 0.70 -1.08; N -0.70 0.91 2.62; N 2.11 0.43 1.93; Ta -0.02 -2.92 -0.27; Ta 2.45 -1.44 -0.87; N 1.55 -2.40 0.93; Ta 0.84 2.20 1.94; Ta -2.45 -1.31 -1.44; N -0.71 3.02 0.70; N -1.64 -0.05 -2.85; Ta 1.58 2.74 -1.43; Ta 0.15 -1.18 -3.31"}, "moving_most_across_the_top": "the guest", "at_the_end": {"neighbours": {"N": {"count": 3, "shortest_Å": 1.95, "mean_Å": 2.15}, "Ta": {"count": 6, "shortest_Å": 2.91, "mean_Å": 3.1}}, "charge_e": 0.89, "volume_Å³": 3.9, "moment_μB": 0.0}, "jump_Å": 2.28, "neighbours_left_behind": 8, "other_atoms_that_moved_over_1_Å": [], "band": [[0.0, 0.0], [0.2, 0.03], [0.5, 0.08], [0.7, 0.13], [0.9, 0.19], [1.2, 0.24], [1.5, 0.27], [1.7, 0.28], [1.8, 0.28], [2.1, 0.27], [2.3, 0.26]], "other_bands'_tops_eV": ["0.28 (to no well)"], "moved_with_spin": false, "rise_in_the_cell's_pressure_from_start_to_top_GPa": 0.18, "estimated_change_at_a_relaxed_volume_eV": {"barrier": 0.0}}, "notes_on_the_results": {"doubts": ["The end lies under 0.05 eV below the top, on the band or in the single points, so the guest may fall straight back."]}}, {"hop": 2, "cell": 2, "between_sites_of": "Ta", "barrier_eV": {"r²SCAN": 0.07, "PBEsol": 0.15, "RPBE": 0.2}, "end_over_start_eV": {"r²SCAN": -0.04, "PBEsol": 0.01, "RPBE": 0.1}, "substitution_energy_eV": {"r²SCAN": 0.1, "PBEsol": 0.47, "RPBE": 0.1}, "binding_to_the_vacancy_eV": {"r²SCAN": -0.53, "PBEsol": -0.31, "RPBE": -0.39}, "activation_over_the_host's_own_atom_eV": {"r²SCAN": -1.02, "PBEsol": -1.16, "RPBE": -1.09}, "barrier_of_the_host's_own_atom_eV": {"r²SCAN": 1.63, "RPBE": 1.68}, "vacancy's_formation_energy_with_no_guest_eV": {"r²SCAN": 2.39, "PBEsol": 2.97, "RPBE": 1.88}, "log10_of_the_hop's_rate_per_s": {"100 °C": {"r²SCAN": 11.9, "PBEsol": 10.9, "RPBE": 10.2, "spread": 1.7}, "400 °C": {"r²SCAN": 12.6, "PBEsol": 12.0, "RPBE": 11.7, "spread": 0.9}}, "in_r²SCAN": {"with_no_vacancy": {"distance_from_the_site_Å": 0.1, "neighbours": {"N": {"count": 5, "shortest_Å": 1.97, "mean_Å": 2.14}, "Ta": {"count": 9, "shortest_Å": 2.82, "mean_Å": 3.05}}, "charge_e": 0.88, "volume_Å³": 2.8, "moment_μB": 0.0}, "at_the_start": {"neighbours": {"N": {"count": 3, "shortest_Å": 1.97, "mean_Å": 2.06}, "Ta": {"count": 7, "shortest_Å": 3.08, "mean_Å": 3.21}}, "charge_e": 0.89, "volume_Å³": 3.4, "moment_μB": 0.0, "atoms_near": "N -1.69 1.01 -0.11; N 1.08 -1.59 -0.62; N 1.52 0.79 1.37; N -1.31 -2.12 0.45; N -0.79 0.33 2.69; Ta -0.55 -2.67 -1.45; N 0.57 2.02 -2.26; Ta -1.17 2.89 0.11; Ta 3.08 -0.37 0.58; Ta 1.21 -0.63 2.88; Ta 0.35 2.18 2.38; Ta 0.48 -3.02 1.16; N 2.15 -1.91 1.58; Ta -1.69 -1.59 2.49; Ta 2.16 -1.49 -2.22; Ta -2.70 1.19 1.84; N 0.76 3.38 0.64"}, "at_the_top": {"neighbours": {"N": {"count": 2, "shortest_Å": 2.0, "mean_Å": 2.03}, "Ta": {"count": 5, "shortest_Å": 3.02, "mean_Å": 3.16}}, "charge_e": 0.9, "volume_Å³": 3.7, "moment_μB": 0.0}, "moving_most_across_the_top": "the guest", "at_the_end": {"neighbours": {"N": {"count": 4, "shortest_Å": 2.04, "mean_Å": 2.22}, "Ta": {"count": 6, "shortest_Å": 3.02, "mean_Å": 3.2}}, "charge_e": 0.9, "volume_Å³": 3.5, "moment_μB": 0.0}, "jump_Å": 2.43, "neighbours_left_behind": 7, "other_atoms_that_moved_over_1_Å": [], "band": [[0.0, 0.0], [0.3, 0.0], [0.7, -0.01], [0.8, 0.01], [1.0, 0.03], [1.2, 0.06], [1.5, 0.11], [1.7, 0.12], [1.8, 0.11], [2.2, 0.04], [2.4, 0.02]], "band's_warnings": ["neb_end_point"], "moved_with_spin": false, "rise_in_the_cell's_pressure_from_start_to_top_GPa": -0.52, "estimated_change_at_a_relaxed_volume_eV": {"barrier": 0.0}}, "notes_on_the_results": {"doubts": ["At the end, a host atom lies over 1 Å from its place in the hop of the host's own atom."]}}, {"hop": 3, "cell": 2, "between_sites_of": "Ta", "no_barrier": "From both sites the guest relaxed to within 1 Å of one place, so it makes no hop between them.", "no_binding": "The guest's places with and without the vacancy are 2.5 Å apart, so the difference between two sites would count as binding.", "doubts": ["At the start, the guest lies over 1 Å from its place in the hop of the host's own atom."], "substitution_energy_eV": {"r²SCAN": 0.1, "PBEsol": 0.74, "RPBE": -0.13}, "barrier_of_the_host's_own_atom_eV": {"r²SCAN": 1.21, "PBEsol": 1.28, "RPBE": 1.1}, "vacancy's_formation_energy_with_no_guest_eV": {"r²SCAN": 2.35, "PBEsol": 2.76, "RPBE": 1.87}, "in_r²SCAN": {"with_no_vacancy": {"distance_from_the_site_Å": 0.4, "neighbours": {"N": {"count": 4, "shortest_Å": 1.95, "mean_Å": 2.12}, "Ta": {"count": 9, "shortest_Å": 2.8, "mean_Å": 3.09}}, "charge_e": 0.88, "volume_Å³": 3.0, "moment_μB": 0.0}, "at_the_start": {"neighbours": {"N": {"count": 4, "shortest_Å": 1.96, "mean_Å": 2.16}, "Ta": {"count": 8, "shortest_Å": 2.96, "mean_Å": 3.23}}, "charge_e": 0.89, "volume_Å³": 3.3, "moment_μB": 0.0, "atoms_near": "N -0.42 -1.90 0.22; N -0.02 1.29 1.55; N 2.04 -0.57 0.91; N -1.52 -0.31 -1.77; Ta -1.43 2.45 0.83; Ta 1.12 -2.37 1.39; N 2.08 2.06 -0.57; Ta -1.35 -2.28 -1.63; N -2.78 0.88 1.42; Ta -0.11 -0.01 -3.32; Ta -2.18 1.54 -1.99; N 1.71 -0.64 -2.81; Ta 0.32 3.08 -1.30; Ta 3.31 0.71 0.31; Ta 1.38 2.81 1.33; Ta 1.88 0.28 2.91"}}}, {"hop": 4, "cell": 3, "between_sites_of": "Ta", "barrier_eV": {"r²SCAN": 0.12, "PBEsol": 0.06, "RPBE": 0.06}, "end_over_start_eV": {"r²SCAN": -0.68, "PBEsol": -0.94, "RPBE": -0.82}, "substitution_energy_eV": {"r²SCAN": 0.04, "PBEsol": 0.34, "RPBE": -0.16}, "binding_to_the_vacancy_eV": {"r²SCAN": 0.71, "PBEsol": 0.45, "RPBE": 0.62}, "activation_over_the_host's_own_atom_eV": {"r²SCAN": -2.8, "PBEsol": -2.67, "RPBE": -2.58}, "barrier_of_the_host's_own_atom_eV": {"r²SCAN": 2.21, "PBEsol": 2.28, "RPBE": 2.02}, "vacancy's_formation_energy_with_no_guest_eV": {"PBEsol": 2.16, "RPBE": 1.32}, "log10_of_the_hop's_rate_per_s": {"100 °C": {"r²SCAN": 11.2, "PBEsol": 12.1, "RPBE": 12.1, "spread": 0.9}, "400 °C": {"r²SCAN": 12.2, "PBEsol": 12.7, "RPBE": 12.7, "spread": 0.5}}, "in_r²SCAN": {"with_no_vacancy": {"distance_from_the_site_Å": 0.5, "neighbours": {"N": {"count": 3, "shortest_Å": 1.9, "mean_Å": 2.01}, "Ta": {"count": 9, "shortest_Å": 2.68, "mean_Å": 2.98}}, "charge_e": 0.86, "volume_Å³": 3.1, "moment_μB": 0.0}, "at_the_start": {"neighbours": {"N": {"count": 3, "shortest_Å": 2.01, "mean_Å": 2.11}, "Ta": {"count": 9, "shortest_Å": 2.87, "mean_Å": 3.11}}, "charge_e": 0.89, "volume_Å³": 3.4, "moment_μB": 0.0, "atoms_near": "N 0.90 -1.79 -0.15; N 1.90 0.77 0.58; N 0.03 -0.46 2.16; N -1.67 0.92 -1.84; N -2.25 0.84 1.16; Ta -0.68 1.41 2.40; Ta 1.30 -1.48 -2.13; N 1.09 0.39 -2.75; Ta 2.42 1.19 -1.34; Ta 0.92 -2.26 1.88; Ta -2.03 -1.13 2.05; N -0.69 -2.08 -2.22; Ta 2.92 -1.15 0.22; Ta -3.08 0.28 -0.64; Ta 2.04 0.25 2.66; Ta 1.66 2.72 1.10; N -1.14 -2.89 1.44; N -3.11 -1.65 -0.03; N -0.30 3.23 1.43"}, "at_the_top": {"neighbours": {"N": {"count": 1, "shortest_Å": 1.97, "mean_Å": 1.97}, "Ta": {"count": 7, "shortest_Å": 2.87, "mean_Å": 3.13}}, "charge_e": 0.9, "volume_Å³": 3.8, "moment_μB": 0.0, "atoms_near": "N -1.44 0.03 -1.33; N 1.36 -0.45 -1.99; N -1.84 -0.08 1.65; N 2.24 -0.16 1.25; Ta 2.78 0.27 -0.65; Ta -2.79 -0.67 -0.07; N 1.17 -2.71 0.47; Ta -0.37 0.49 2.98; N 2.06 2.24 -0.27; N 0.02 2.32 2.03; Ta 1.57 -2.36 -1.47; N 0.32 -1.41 2.86; Ta 2.00 1.80 1.76; Ta -1.29 -1.39 -2.75; Ta -1.42 1.56 -2.66; N -0.41 -2.99 -1.63"}, "moving_most_across_the_top": "the guest", "at_the_end": {"neighbours": {"N": {"count": 4, "shortest_Å": 2.07, "mean_Å": 2.19}, "Ta": {"count": 7, "shortest_Å": 2.82, "mean_Å": 3.14}}, "charge_e": 0.9, "volume_Å³": 3.4, "moment_μB": 0.0}, "jump_Å": 2.86, "neighbours_left_behind": 9, "other_atoms_that_moved_over_1_Å": [], "band": [[0.0, 0.0], [0.4, 0.08], [0.7, 0.15], [1.1, 0.18], [1.6, 0.12], [2.0, -0.09], [2.5, -0.39], [2.7, -0.41], [2.8, -0.46], [2.8, -0.57], [2.9, -0.61]], "moved_with_spin": false, "rise_in_the_cell's_pressure_from_start_to_top_GPa": 0.07, "estimated_change_at_a_relaxed_volume_eV": {"barrier": 0.0}}}], "run_times": ["r²SCAN relaxations and elastic bands in our DFT code, for a hop into a vacancy, 8 runs (111 atoms): 16 to 79 s each on one H200.", "searches for lower electronic states, and single points in r²SCAN, PBEsol and RPBE, in our DFT code, 13 runs (111 to 112 atoms): 37 to 142 s each on one H200.", "a search for paths on the learned potential PET-MAD-S 1.6, 4 runs (111 atoms): 472 to 903 s each on 4 vCPUs (AMD EPYC, Intel Xeon).", "r²SCAN relaxations in our DFT code, of a guest on the host's site, 4 runs (112 atoms): 227 to 387 s each on 8 vCPUs (AMD EPYC).", "r²SCAN relaxation of an element's crystal in our DFT code, 2 runs (1 atoms): 8 to 11 s each on 8 vCPUs (AMD EPYC).", "PBEsol relaxation of an element's crystal in our DFT code, 2 runs (1 atoms): 7 to 8 s each on 8 vCPUs (AMD EPYC).", "RPBE relaxation of an element's crystal in our DFT code, 2 runs (1 atoms): 6 to 9 s each on 8 vCPUs (AMD EPYC).", "searches for lower electronic states, and single points in r²SCAN, PBEsol and RPBE, in our DFT code, 2 runs (112 atoms): 44 s each on one H100."]}